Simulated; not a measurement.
{"material": "amorphous SiO₂/largely crystalline HfO₂ with an oxide layer of 50% B and 50% P", "family": "dipole layers between amorphous silica and largely crystalline hafnia", "design": {"dopant": "P", "codopant": "B", "share": 50}, "added_cations_1e14_per_cm2": {"B": 3.63, "P": 3.63}, "method": "Learned potentials made this structure. NEP89 quenched the two films, and PET-MAD relaxed them, and then, with every mass set to 25 u, melted the middle of the stack at 5000 K, held it at 3200 K for 4.5 ps, cooled it to 1400 K in 9 ps and then to 100 K, and relaxed it. r²SCAN at 500 eV (PAW, Γ point, dipole correction) then relaxed it for up to 12 steps, towards 0.12 eV/Å. Atoms tagged 0 stayed where the potentials put them, and those tagged 2 moved as one body. The undoped stacks' and crystalline oxides' values were calculated beforehand in the DFT code, with the same PAW files. A threshold shift is the vacuum step of a blank, which is the same stack with a layer of HfO₂, less this stack's. In trials with P alone, no chain of bonds joined the silica to the hafnia in 3 of 16 cells. The shift of such a cell is that of two separate faces with the oxide between them, and not of a bonded gate stack.", "check_against_measurements": "This method missed its check: for six elements, differences between mean shifts were 0.32 V off, where 0.25 was allowed and predicting no change gives 0.44. That supports a large change's direction, and not its size. The other quantities are unchecked. No measured shift was compared for B. No measured shift was compared for P.", "limits": "There is no silicon channel, gate metal or fixed charge, and the layer was put at the interface by hand. The potentials have no explicit long-range electrostatics. PET-MAD's energies favour large dipoles more than r²SCAN's do, so it probably exaggerates differences between layers. The slab's free faces can set its gap. The melt's height is fixed by an assumed volume for each oxide, which the added thickness mostly repeats.", "note": "This is one small glass. Its step scatters from glass to glass by 0.6 to 1.2 V, depending on the layer, so only the mean of many is a prediction. A state's shares are as the DFT code divides it among the atoms, and another division would give other shares.", "zero_of_the_shifts": "The blank only adds HfO₂ to HfO₂, which should shift nothing, yet its vacuum step lies 0.26 ± 0.05 V from that of the stack with no layer, for an unknown cause. So the zero of these shifts is unsure by about that much, and those from the blank were mostly more negative than the measured ones.", "threshold_shift_of_all_cells_V": {"mean": -0.343, "standard_error": 0.113, "cells": 126, "mean_from_the_stack_with_no_layer": -0.078}, "r2SCAN": {"vacuum_step_hafnia_less_silica_eV": 0.352, "slab_gap_eV": 3.877, "highest_filled_state_shares": {"O": 0.96, "Si": 0.0, "Hf": 0.04, "P": 0.0, "B": 0.0}, "lowest_empty_state_shares": {"O": 0.47, "Si": 0.05, "Hf": 0.45, "P": 0.01, "B": 0.01}, "threshold_shift_V": -1.268, "largest_force_left_eV_per_angstrom": 0.507, "dopants": {"B": {"effective_coordination_number": 2.97, "oxygen_bond_angstrom": 1.368, "share_of_its_oxygens_on_Si": 0.18, "share_of_its_oxygens_on_Hf": 0.73}, "P": {"effective_coordination_number": 3.9, "oxygen_bond_angstrom": 1.532, "share_of_its_oxygens_on_Si": 0.13, "share_of_its_oxygens_on_Hf": 0.8}}, "Si_O_Si_bridges": 45, "oxygens_on_one_Si": 6, "O_O_bonds": 0}, "structure_from_the_learned_potentials": {"cell_angstrom": [10.5, 10.5, 30.0], "elements": "O O O O O O O O O O Si O O Si O Si O Si Si Si O O Si O Si Si O O O O O O O O O Si Si Si Si O O O O Si Si Si Si O O O O O O Si O Si Si Si O Si Si O O O Si O O O O O O O O O Hf O O Hf O O O O Hf Hf O Hf Hf O O O O O O O Hf Hf Hf O O O Hf O O O O Hf O O O O O Hf Hf O O O O Hf O O O Hf Hf O O Hf Hf O O O Hf O Hf O O Hf Hf O Hf O Hf O O O P O O P O O B O P O B O O O B O P O O B O O O O", "tags": "111111010110011001101100110001111110100000001100101011010100010101000000212212122222111121121111122112211112221212222211212122112222211111212211111111111111111111111111", "positions_angstrom": [[1.817, 5.726, 12.214], [3.278, 5.895, 15.457], [10.028, 10.299, 11.27], [1.57, 0.499, 9.947], [9.884, 5.161, 11.247], [10.049, 6.067, 13.777], [4.453, 9.65, 7.016], [0.01, 1.083, 13.757], [8.537, 1.467, 6.568], [8.189, 7.179, 10.391], [3.421, 5.802, 12.326], [7.376, 3.233, 5.255], [0.946, 4.693, 7.257], [3.217, 2.874, 12.96], [5.913, 0.364, 10.96], [6.876, 3.673, 9.178], [5.668, 2.308, 6.78], [7.025, 0.321, 12.154], [1.56, 2.045, 10.495], [7.638, 4.477, 6.296], [7.524, 4.656, 10.267], [7.001, 2.116, 9.582], [7.037, 1.801, 6.04], [3.736, 7.984, 9.076], [1.013, 1.783, 14.863], [0.082, 10.326, 9.742], [4.227, 7.091, 6.669], [0.634, 2.072, 6.848], [2.06, 8.692, 7.15], [9.559, 8.853, 14.138], [3.866, 4.369, 12.91], [4.028, 6.049, 10.851], [8.274, 1.375, 12.257], [0.22, 2.268, 11.418], [10.352, 7.611, 12.011], [10.15, 5.696, 7.28], [9.332, 7.49, 13.299], [1.544, 3.213, 7.586], [5.978, 0.838, 9.427], [6.539, 0.26, 5.663], [0.088, 8.867, 8.982], [5.784, 6.479, 8.645], [7.687, 3.846, 7.794], [4.573, 2.698, 7.906], [7.279, 7.86, 11.528], [4.838, 7.066, 9.861], [0.469, 8.68, 7.4], [9.09, 5.178, 6.155], [5.766, 7.829, 10.969], [5.279, 3.87, 8.82], [7.654, 9.362, 11.94], [10.352, 9.984, 6.624], [2.813, 2.422, 11.453], [9.889, 1.126, 12.229], [9.738, 0.863, 8.755], [0.268, 6.037, 12.266], [5.798, 6.813, 7.038], [8.781, 5.69, 10.174], [4.536, 1.378, 8.862], [9.944, 0.983, 7.154], [3.575, 8.362, 7.486], [7.774, 7.118, 12.924], [6.461, 5.6, 6.209], [1.958, 2.774, 13.968], [6.073, 9.755, 6.88], [4.373, 1.901, 13.506], [9.519, 5.755, 8.774], [6.605, 8.215, 6.728], [3.15, 3.108, 7.245], [6.627, 10.364, 8.295], [1.504, 2.949, 9.174], [10.481, 7.232, 6.883], [4.582, 1.236, 22.928], [6.678, 8.137, 20.266], [1.08, 7.957, 24.317], [1.078, 9.211, 22.734], [7.8, 8.125, 15.63], [6.329, 5.373, 23.217], [4.136, 7.368, 20.279], [1.082, 6.486, 22.93], [6.328, 3.998, 24.687], [8.076, 9.213, 22.734], [9.83, 5.374, 23.217], [4.582, 2.706, 24.319], [1.23, 5.875, 16.77], [1.004, 4.534, 20.38], [1.719, 2.359, 17.756], [8.4, 0.746, 18.476], [8.079, 6.489, 22.927], [6.732, 4.615, 15.388], [9.902, 0.286, 21.02], [1.083, 3.96, 22.737], [8.222, 4.32, 18.565], [7.628, 2.46, 20.566], [2.783, 9.89, 17.133], [0.181, 7.278, 17.891], [1.274, 0.629, 20.387], [2.832, 1.558, 24.745], [2.829, 3.999, 24.696], [0.412, 3.792, 18.439], [9.462, 4.096, 17.114], [9.825, 1.559, 24.744], [2.832, 6.81, 24.745], [6.206, 5.28, 20.927], [8.781, 7.847, 18.854], [7.188, 1.011, 16.983], [3.591, 1.615, 18.003], [6.329, 9.25, 24.693], [8.08, 1.241, 22.919], [4.58, 6.488, 22.926], [2.979, 10.331, 20.98], [9.827, 0.123, 23.218], [4.676, 9.148, 20.65], [6.328, 6.807, 24.744], [9.83, 6.809, 24.743], [4.586, 9.212, 22.732], [4.577, 3.961, 22.736], [2.829, 0.124, 23.217], [2.735, 3.88, 16.754], [9.1, 5.995, 16.648], [1.079, 1.236, 22.934], [7.897, 4.328, 20.522], [4.581, 7.957, 24.317], [0.29, 2.642, 16.078], [2.83, 9.25, 24.686], [8.08, 2.707, 24.313], [4.41, 5.439, 19.934], [6.205, 0.025, 21.028], [8.08, 3.965, 22.731], [6.334, 1.556, 24.742], [8.079, 7.958, 24.318], [9.828, 4.001, 24.689], [6.332, 0.121, 23.217], [2.809, 5.102, 21.026], [4.469, 3.593, 19.071], [7.118, 6.379, 16.242], [8.002, 0.637, 20.394], [1.773, 8.444, 17.834], [1.08, 2.709, 24.322], [1.349, 0.418, 18.407], [2.831, 5.371, 23.222], [9.825, 9.25, 24.69], [9.715, 4.973, 21.104], [8.424, 0.033, 15.611], [3.96, 7.232, 14.956], [10.038, 8.842, 16.568], [5.448, 10.318, 16.532], [7.275, 7.925, 18.921], [1.638, 2.499, 20.015], [6.614, 6.722, 18.161], [4.67, 2.424, 18.414], [5.926, 1.999, 18.113], [2.682, 5.389, 16.858], [3.532, 5.932, 17.979], [6.938, 3.304, 15.516], [3.831, 7.021, 13.396], [4.414, 9.408, 18.45], [1.94, 0.812, 15.826], [5.554, 1.573, 14.048], [0.762, 6.254, 19.417], [8.962, 9.13, 15.569], [6.095, 2.268, 15.13], [6.801, 9.183, 18.017], [5.499, 9.594, 17.647], [8.025, 2.818, 16.222], [5.41, 7.143, 15.356], [6.243, 0.509, 13.556], [3.286, 8.479, 15.469]]}, "structure_after_r2SCAN": {"cell_angstrom": [10.5, 10.5, 30.0], "elements": "O O O O O O O O O O Si O O Si O Si O Si Si Si O O Si O Si Si O O O O O O O O O Si Si Si Si O O O O Si Si Si Si O O O O O O Si O Si Si Si O Si Si O O O Si O O O O O O O O O Hf O O Hf O O O O Hf Hf O Hf Hf O O O O O O O Hf Hf Hf O O O Hf O O O O Hf O O O O O Hf Hf O O O O Hf O O O Hf Hf O O Hf Hf O O O Hf O Hf O O Hf Hf O Hf O Hf O O O P O O P O O B O P O B O O O B O P O O B O O O O", "tags": "111111010110011001101100110001111110100000001100101011010100010101000000212212122222111121121111122112211112221212222211212122112222211111212211111111111111111111111111", "positions_angstrom": [[1.767, 5.519, 12.092], [2.751, 5.669, 15.262], [9.883, 10.221, 11.206], [1.512, 0.468, 9.967], [9.829, 5.127, 11.209], [10.026, 5.851, 13.77], [4.453, 9.65, 7.016], [-0.189, 0.909, 13.648], [8.537, 1.467, 6.568], [8.198, 7.229, 10.342], [3.363, 5.608, 12.267], [7.376, 3.233, 5.255], [0.946, 4.693, 7.257], [3.022, 2.728, 12.955], [5.868, 0.299, 10.93], [6.876, 3.673, 9.178], [5.668, 2.308, 6.78], [6.913, 0.259, 12.178], [1.441, 2.022, 10.472], [7.638, 4.477, 6.296], [7.485, 4.694, 10.246], [6.995, 2.116, 9.588], [7.037, 1.801, 6.04], [3.736, 7.984, 9.076], [0.815, 1.529, 14.782], [0.036, 10.3, 9.736], [4.227, 7.091, 6.669], [0.634, 2.072, 6.848], [2.06, 8.692, 7.15], [9.536, 8.587, 14.332], [3.777, 4.187, 12.916], [4.008, 5.946, 10.817], [8.131, 1.333, 12.177], [0.062, 2.205, 11.338], [10.387, 7.509, 12.121], [10.15, 5.696, 7.28], [9.317, 7.306, 13.369], [1.544, 3.213, 7.586], [5.978, 0.838, 9.427], [6.539, 0.26, 5.663], [0.088, 8.867, 8.982], [5.784, 6.479, 8.645], [7.687, 3.846, 7.794], [4.573, 2.698, 7.906], [7.27, 7.804, 11.534], [4.812, 7.017, 9.867], [0.469, 8.68, 7.4], [9.09, 5.178, 6.155], [5.749, 7.739, 10.986], [5.279, 3.87, 8.82], [7.535, 9.289, 12.08], [10.352, 9.984, 6.624], [2.666, 2.423, 11.413], [9.732, 1.055, 12.144], [9.738, 0.863, 8.755], [0.247, 5.91, 12.268], [5.798, 6.813, 7.038], [8.752, 5.716, 10.161], [4.536, 1.378, 8.862], [9.944, 0.983, 7.154], [3.575, 8.362, 7.486], [7.807, 6.954, 12.826], [6.461, 5.6, 6.209], [1.736, 2.592, 13.915], [6.073, 9.755, 6.88], [4.079, 1.587, 13.359], [9.519, 5.755, 8.774], [6.605, 8.215, 6.728], [3.15, 3.108, 7.245], [6.627, 10.364, 8.295], [1.504, 2.949, 9.174], [10.481, 7.232, 6.883], [3.956, 0.566, 22.71], [6.093, 7.687, 20.13], [0.454, 7.287, 24.099], [0.451, 8.541, 22.516], [7.531, 7.746, 15.32], [5.702, 4.702, 22.999], [3.6, 6.79, 20.066], [0.456, 5.815, 22.712], [5.702, 3.328, 24.469], [7.45, 8.543, 22.516], [9.203, 4.704, 22.999], [3.955, 2.035, 24.101], [0.784, 5.474, 16.686], [0.431, 4.057, 20.254], [1.484, 2.046, 17.752], [7.488, -0.119, 18.335], [7.453, 5.818, 22.709], [6.674, 4.494, 15.309], [9.324, -0.382, 20.787], [0.457, 3.29, 22.519], [7.996, 3.532, 18.374], [7.22, 1.734, 20.292], [2.37, 9.537, 17.016], [-0.241, 6.878, 17.904], [0.663, 0.108, 20.182], [2.205, 0.888, 24.527], [2.203, 3.329, 24.478], [0.16, 3.494, 18.279], [9.205, 3.763, 16.922], [9.199, 0.889, 24.526], [2.205, 6.139, 24.527], [5.608, 4.531, 20.684], [8.314, 7.273, 18.998], [6.772, 0.774, 16.813], [3.265, 0.928, 17.738], [5.703, 8.579, 24.475], [7.454, 0.571, 22.701], [3.954, 5.818, 22.708], [2.338, 9.734, 20.728], [9.201, -0.547, 23.0], [4.038, 8.602, 20.422], [5.702, 6.136, 24.526], [9.203, 6.139, 24.525], [3.96, 8.542, 22.514], [3.951, 3.29, 22.518], [2.203, -0.547, 22.999], [2.346, 3.514, 16.433], [8.746, 5.715, 16.752], [0.452, 0.566, 22.716], [7.351, 3.617, 20.276], [3.955, 7.287, 24.099], [0.034, 2.282, 16.02], [2.204, 8.58, 24.468], [7.453, 2.037, 24.095], [3.841, 4.886, 19.743], [5.513, -0.508, 20.86], [7.454, 3.295, 22.513], [5.708, 0.886, 24.524], [7.453, 7.287, 24.1], [9.202, 3.33, 24.471], [5.706, -0.55, 22.999], [2.269, 4.531, 20.849], [3.499, 2.994, 18.772], [6.785, 6.181, 16.307], [7.381, -0.133, 20.298], [1.354, 8.082, 17.739], [0.453, 2.039, 24.104], [0.884, 0.099, 18.179], [2.204, 4.701, 23.004], [9.198, 8.58, 24.472], [9.088, 4.386, 20.892], [8.076, -0.28, 15.527], [3.602, 6.951, 14.92], [9.406, 8.526, 16.823], [5.401, 9.834, 16.446], [6.816, 7.164, 18.94], [1.055, 1.987, 19.924], [6.36, 5.796, 18.341], [4.147, 1.96, 18.122], [5.455, 1.931, 17.778], [2.248, 5.006, 16.65], [3.138, 5.499, 17.763], [6.699, 3.153, 15.343], [3.697, 6.825, 13.351], [4.099, 8.888, 18.191], [1.69, 0.448, 15.619], [5.285, 1.508, 13.934], [0.292, 5.872, 19.429], [8.611, 8.817, 15.597], [5.628, 2.394, 14.918], [6.317, 8.03, 17.667], [5.245, 8.933, 17.434], [7.75, 2.486, 15.91], [4.968, 6.768, 15.516], [6.13, 0.509, 13.56], [2.937, 8.23, 15.351]]}, "run_times": ["melt and quench of 2 cells with the learned potential PET-MAD, 64 runs (168 atoms): 2,124 to 6,098 s each on 4 vCPUs (AMD EPYC, Intel Xeon).", "r²SCAN relaxation, 128 runs (168 atoms): 118 to 1,279 s each on 16 vCPUs (AMD EPYC, Intel Xeon).", "HSE06 single point, 4 runs (168 atoms): 417 to 1,063 s each on 16 vCPUs (AMD EPYC, Intel Xeon)."]}